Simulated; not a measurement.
{"molecule": "Co(NH2)(iPr-amd)", "what": "The cross section and rate for the ionisation of amido(N,N'-diisopropylacetamidinato)cobalt by electrons, with its polarisability, in the gas", "formula": "C8H19CoN3", "ligands": {"NH2": "amido", "iPr-amd": "N,N'-diisopropylacetamidinato"}, "about": "Each species is calculated as one molecule in vacuum, in its lowest form found. Molecules are chosen to fill series, and some have never been made.", "series": ["The ions of Co(iPr-amd)X, in the gas", "The ions of Co(NH2)X, in the gas", "The ions of Co(NH2)₂₋ₙ(iPr-amd)ₙ, in the gas"], "method": {"structure": "The lowest form found of the neutral, a quartet, from starts that the learned potential OrbMol-v2 proposed. It was relaxed in ωB97X-D3(BJ), in PySCF.", "cross_section": "The binary-encounter-Bethe (BEB) model of Kim and Rudd (Phys. Rev. A 50, 3954), a formula with no fitted constant, on the binding and kinetic energies of Hartree–Fock orbitals from PySCF 2.15.1. Those are in def2-TZVP. The level with the largest share (45%) of the orbital that ωB97X-D3(BJ)'s ion lacks is moved to ωB97M-V's vertical ionisation energy, as is any that lies above that, and the others keep Hartree–Fock's energies, which are often too deep. The rates depend strongly on those levels, so they're rougher than the peak. It's the total over all the ions that a collision gives, but leaves out excitation followed by autoionisation. Orbitals of like energies are listed together. Atoms beyond Ne have that basis uncontracted, and SBKJC core potentials, after Huo and Kim (Chem. Phys. Lett. 319, 576). Ionisation from those cores is left out.", "on_G₀W₀'s_levels": "The same sum, on ωB97X-D3(BJ)'s orbitals in that basis, with their binding energies from PySCF's G₀W₀ (density-fitted, by analytic continuation), and with no level moved. Each estimates a band of the photoelectron spectrum, without spin–orbit coupling, though beyond about 20 eV a real band often breaks up into satellites. Levels that DFT puts deeper than 40 eV only keep DFT's energies, and are marked so. A level's make-up is Löwdin's, in the free atoms' orbitals. Each spin has levels of its own, which only roughly stand for the ion's multiplets.", "dipole_and_polarisability": "ωB97M-V without its VV10 term, in PySCF, with all electrons in x2c-TZVPPall and diffuse functions. The polarisability is the electronic part alone, from the dipole in small static fields."}, "checks_against_measurements": ["On 1 measured peak cross section of a transition metal's compound, BEB on Hartree–Fock's levels is off by 0.30 Å² (2.0%), but that is too few to judge. BEB on G₀W₀'s levels is off by 9.7%.", "The rates, and the cross sections away from the peak, aren't checked.", "On 23 measured first photoelectron bands of transition metals' compounds (mostly closed shells), G₀W₀ is off by a mean of 0.25 eV (2.6%) and at most 0.7 eV, which passes the limit of 5% that was set beforehand. Their deeper levels aren't checked.", "On 16 measured polarisabilities (of hydrides, halides, three metallocenes and OsO4), ωB97M-V is off by a mean of 0.31 Å³ (3.6%), which passes the limit of 6% that was set beforehand, as do its trends. It had no case like this one, so this counts as unchecked."], "doubts": ["Some of these results are doubtful; see the notes after them."], "vertical_ionisation_energy_eV": {"ωB97M-V": 7.33, "PBE0-D3(BJ)": 7.13, "r²SCAN-D4": 6.86, "B2GP-PLYP-D3(BJ)": 7.46}, "Hartree–Fock_orbitals_[binding_eV,kinetic_eV,electrons]": [[8.5, 46.9, 2], [9.1, 45.8, 1], [9.3, 38.9, 1], [10.7, 68.5, 1], [11.2, 49.8, 1], [11.4, 47.4, 1], [11.6, 82.4, 1], [12.1, 38.1, 1], [12.1, 54.0, 1], [12.2, 68.5, 1], [12.4, 57.7, 1], [13.0, 39.3, 2], [13.3, 33.4, 3], [13.3, 42.1, 1], [13.6, 32.4, 2], [13.8, 37.3, 1], [13.8, 148.2, 1, "moved to the ionisation energy"], [13.9, 50.9, 1], [14.4, 36.5, 1], [14.5, 30.6, 4], [14.5, 46.7, 1], [14.7, 93.5, 1], [15.1, 30.1, 2], [15.3, 64.0, 1], [15.5, 30.9, 3], [15.7, 28.4, 1], [15.9, 49.2, 1], [16.2, 28.8, 2], [16.6, 27.4, 2], [16.6, 36.7, 2], [16.8, 122.7, 1], [17.0, 198.0, 1], [17.9, 38.3, 1], [18.2, 74.1, 2], [18.4, 30.8, 1], [18.4, 220.3, 1], [18.8, 206.4, 1], [19.0, 141.6, 1], [19.4, 37.3, 1], [19.5, 45.0, 1], [20.9, 38.4, 1], [21.0, 44.4, 1], [22.7, 40.0, 2], [25.2, 34.9, 4], [27.0, 37.1, 2], [27.1, 42.8, 2], [28.4, 50.2, 2], [28.8, 37.7, 2], [31.6, 46.5, 2], [34.4, 48.5, 2], [76.0, 113.9, 3], [86.0, 116.4, 3], [120.0, 60.1, 1], [128.5, 61.0, 1], [305.8, 435.9, 16], [421.8, 601.9, 6]], "BEB_cross_section_Å²": {"8 eV": 0.0265, "10 eV": 0.448, "12 eV": 1.22, "15 eV": 3.39, "20 eV": 9.21, "30 eV": 18.3, "50 eV": 26.7, "70 eV": 28.9, "100 eV": 28.8, "200 eV": 23.7, "500 eV": 14.4, "1000 eV": 8.85}, "its_peak": {"eV": 82, "Å²": 29.2}, "BEB_rate_coefficient_for_Maxwellian_electrons_m³_per_s": {"kT = 2 eV": {"value": 7.4e-16, "with_the_methods'_highest_and_lowest_ionisation_energies": [7.3e-16, 7.8e-16]}, "kT = 3 eV": {"value": 5.4e-15, "with_the_methods'_highest_and_lowest_ionisation_energies": [5.3e-15, 5.5e-15]}, "kT = 5 eV": {"value": 3.4e-14, "with_the_methods'_highest_and_lowest_ionisation_energies": [3.4e-14, 3.5e-14]}, "kT = 10 eV": {"value": 1.8e-13, "with_the_methods'_highest_and_lowest_ionisation_energies": [1.8e-13, 1.9e-13]}}, "on_G₀W₀'s_levels": {"G₀W₀_levels_[binding_eV,kinetic_eV,electrons,make-up]": [[7.6, 52.0, 2, "84% N 2p"], [8.3, 59.4, 1, "91% N 2p"], [8.4, 170.2, 1, "73% Co 3d"], [8.5, 52.7, 1, "84% N 2p"], [8.7, 109.2, 1, "47% N 2p, 25% Co 3d"], [9.1, 142.9, 1, "57% Co 3d, 22% N 2p"], [10.0, 81.8, 1, "51% N 2p"], [10.2, 111.6, 2, "40% Co 3d, 29% N 2p"], [10.7, 56.5, 1, "43% N 2p"], [11.0, 52.1, 1, "52% C 2p, 24% N 2p"], [11.2, 37.6, 1, "61% C 2p, 20% N 2p"], [11.6, 118.2, 2, "45% Co 3d, 34% C 2p"], [12.0, 40.5, 1, "58% C 2p, 20% H 1s"], [12.3, 47.7, 1, "49% C 2p, 27% H 1s"], [12.3, 200.8, 1, "89% Co 3d"], [12.4, 33.5, 1, "64% C 2p, 29% H 1s"], [12.4, 36.7, 2, "55% C 2p, 32% H 1s"], [12.4, 59.3, 1, "48% C 2p, 28% H 1s"], [12.5, 67.1, 1, "42% C 2p, 24% H 1s"], [12.6, 32.6, 1, "50% C 2p, 30% H 1s"], [12.7, 89.8, 1, "30% Co 3d, 26% C 2p"], [12.8, 39.9, 1, "41% C 2p, 29% H 1s"], [12.8, 55.2, 1, "47% N 2p"], [13.3, 75.0, 1, "39% C 2p, 25% H 1s"], [13.4, 64.9, 2, "45% C 2p, 28% H 1s"], [13.5, 33.6, 1, "52% C 2p, 33% H 1s"], [13.5, 45.9, 1, "51% C 2p, 32% H 1s"], [13.6, 28.8, 2, "58% C 2p, 36% H 1s"], [13.8, 90.2, 1, "33% Co 3d, 24% N 2p"], [14.0, 40.9, 1, "58% C 2p, 28% H 1s"], [14.2, 30.0, 2, "66% C 2p, 27% H 1s"], [14.3, 33.7, 1, "65% C 2p, 21% H 1s"], [14.6, 42.3, 1, "45% C 2p, 28% H 1s"], [14.7, 28.7, 1, "57% C 2p, 32% H 1s"], [15.0, 37.4, 1, "59% N 2p, 32% H 1s"], [15.1, 50.6, 1, "36% N 2p, 26% C 2p"], [15.2, 34.6, 2, "48% C 2p, 22% H 1s"], [15.3, 28.5, 4, "64% C 2p, 23% H 1s"], [16.1, 37.0, 2, "56% C 2p"], [16.7, 31.6, 2, "56% C 2p, 22% N 2p"], [17.3, 36.4, 2, "44% C 2p"], [18.7, 39.8, 2, "30% C 2p, 28% H 1s"], [20.1, 40.9, 2, "30% C 2s, 23% N 2p"], [22.3, 35.8, 4, "48% C 2s, 33% H 1s"], [23.4, 43.8, 2, "36% C 2s, 24% C 2p"], [23.5, 38.1, 2, "43% C 2s, 27% H 1s"], [24.8, 51.0, 2, "63% N 2s, 30% H 1s"], [24.9, 38.7, 2, "59% C 2s"], [26.7, 46.7, 2, "34% N 2s, 30% C 2s"], [28.9, 49.1, 2, "40% N 2s, 35% C 2s"], [67.0, 113.8, 3, "99% Co 3p", "DFT's"], [71.2, 115.5, 3, "100% Co 3p", "DFT's"], [105.2, 59.9, 1, "99% Co 3s", "DFT's"], [109.1, 60.5, 1, "99% Co 3s", "DFT's"], [279.8, 435.5, 16, "99% C 1s", "DFT's"], [391.0, 601.4, 6, "100% N 1s", "DFT's"]], "BEB_cross_section_Å²": {"8 eV": 0.0615, "10 eV": 0.773, "12 eV": 1.88, "15 eV": 4.97, "20 eV": 11.9, "30 eV": 22.2, "50 eV": 31.1, "70 eV": 33.4, "100 eV": 33.0, "200 eV": 27.1, "500 eV": 16.4, "1000 eV": 10.1}, "its_peak": {"eV": 80, "Å²": 33.6}, "BEB_rate_coefficient_for_Maxwellian_electrons_m³_per_s": {"kT = 2 eV": 1.1e-15, "kT = 3 eV": 7.6e-15, "kT = 5 eV": 4.5e-14, "kT = 10 eV": 2.3e-13}, "agreement": "Its first level, at 7.64 eV, is 4% above ωB97M-V's vertical ionisation energy. Its peak is 15% above that on Hartree–Fock's levels, and its rate at kT = 3 eV is 42% above theirs."}, "in_ωB97M-V": {"dipole_moment_D": 2.66, "mean_polarisability_Å³": 23.2}, "atoms_in_ωB97X-D3(BJ)_Å": "Co 0.000 0.000 0.000; N 1.280 -1.213 0.489; H 1.503 -1.493 1.433; H 1.920 -1.676 -0.142; C -0.629 0.337 3.588; C -1.773 0.829 2.704; C -3.008 -0.067 2.846; N -1.304 0.860 1.331; C -1.838 1.566 0.351; C -2.988 2.531 0.497; N -1.242 1.308 -0.818; C -1.554 1.983 -2.064; C -0.713 3.254 -2.229; C -1.318 1.015 -3.221; H -0.925 0.319 4.649; H -0.339 -0.684 3.290; H 0.253 0.986 3.477; H -2.042 1.851 3.035; H -3.841 0.299 2.226; H -2.765 -1.090 2.515; H -3.352 -0.111 3.892; H -2.753 3.490 0.013; H -3.881 2.118 0.002; H -3.231 2.717 1.550; H -2.623 2.269 -2.077; H -0.949 3.773 -3.172; H 0.358 2.996 -2.233; H -0.883 3.956 -1.398; H -0.261 0.696 -3.238; H -1.942 0.115 -3.110; H -1.547 1.485 -4.191", "notes_on_the_results": {"doubts": ["The lowest state of Co(NH2)(iPr-amd)⁺ at the neutral's structure differs from the neutral's by more than one electron's orbital, so a spectrum's first strong band may be another's."]}, "run_times": ["ωB97X-D3(BJ) relaxations of a neutral species, with its vibrations, and its single points in four functionals and with spin–orbit coupling, and its ions at that structure, its Hartree–Fock orbitals and its dipole in small fields, in PySCF (31 atoms): 5,991 s on 16 vCPUs (AMD EPYC).", "ωB97X-D3(BJ) single points of a neutral and its cation, with the neutral's Hartree–Fock orbitals and G0W0 levels, in PySCF (31 atoms): 891 s on 16 vCPUs (Intel Xeon)."]}